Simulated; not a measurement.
{"formula": "CaPTe3", "space_group": "P2_1/c", "property": "spin–orbit splittings at the band edges", "method": {"name": "r²SCAN with spin–orbit coupling", "program": "dft", "known_error": "In our tests on 11 semiconductors with no atom heavier than tellurium, r²SCAN's split-off energies were typically 5% under the measured ones (in Carrier and Wei, arXiv:cond-mat/0403409), while its gaps are usually too narrow, and its spin splittings have had only one test against measurement (Sakano et al., arXiv:1205.3005)."}, "notes": ["The bands, and so the gap, were made self-consistent with spin–orbit coupling, with no atom moved.", "The crystal has an inversion, which with time reversal keeps every level twofold, so no band's spins are split.", "Coordinates of k are in the reciprocal axes of the conventional cell.", "The remaining notes are on the crystal's structure and ground state.", "The gap in r²SCAN+rVV10 is typically 20 to 30% too narrow, by our tests."], "values": {"r²SCAN_gap_without_the_coupling_eV": 1.38, "r²SCAN_gap_with_the_coupling_eV": 1.36, "valence_top_at": "near k = (0.15, 0, 0.21)", "conduction_bottom_at": "near k = (0.38, 0.29, −0.75)", "valence_spin_splitting_meV": 0, "valence_spin_splitting_coefficient_α_eV_Å": 0, "conduction_spin_splitting_meV": 0, "conduction_spin_splitting_coefficient_α_eV_Å": 0}, "structure": {"cell": {"a": 7.448, "b": 7.939, "c": 12.485, "beta": 123.72}, "sites": [["Ca", "4e", 0.2136, 0.1081, 0.2524], ["P", "4e", 0.1188, 0.6019, 0.0589], ["Te", "4e", 0.1133, 0.1837, 0.9405], ["Te", "4e", 0.2702, 0.7148, 0.9415], ["Te", "4e", 0.3942, 0.0213, 0.7688]], "relaxed_in": "r²SCAN+rVV10", "starting_structure": "a guess, made by putting other elements into another crystal's structure, and relaxing or resizing it with learned potentials"}, "ground_state": {"method": "r²SCAN+rVV10", "program": "dft", "energy_above_hull_meV_per_atom": 67, "magnetic_order": "none"}, "notes_on_the_results": {"notes": ["Without the coupling, neither edge is a threefold level that lies clear of the other bands, so no split-off energy is given."]}, "run_times": {"this_property": ["r²SCAN single point (20 atoms, 18 k-points): 23 s on 4 vCPUs (Intel Xeon).", "r²SCAN single point (20 atoms, 72 k-points): 9 s on 16 vCPUs (AMD EPYC).", "r²SCAN single point with band energies, 3 runs (20 atoms, 18 k-points): from 17 s (bands at 55 k-points) to 32 s (bands at 50 k-points) on 16 vCPUs, summing to 75 s.", "r²SCAN+SOC single point with band energies (20 atoms, 18 k-points, with a search for the band edges over many further k-points): 19 s on 16 vCPUs (AMD EPYC).", "Together these used 29 vCPU-minutes."]}}